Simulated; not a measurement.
{"formula": "CdSiAs2", "space_group": "I-42d", "property": "thermal expansion", "method": {"name": "the quasi-harmonic approximation to first order (Grüneisen's relation), by finite displacements in r²SCAN", "program": "The DFT code for the forces and stresses, with our own scripts for the phonons and their sums", "known_error": "In our test of r²SCAN on 31 insulators without moments, mostly simple and all bonded in three dimensions, the mean coefficient near 300 K was typically 9% from the measured one, and nine in ten were within 20%, while the seven whose axes were compared, all uniaxial, were typically 1 × 10⁻⁶/K off along an axis and 4 at worst, which a crystal that expands more may exceed."}, "notes": ["The phonons are frozen waves at 3 special wavevectors, in supercells of up to 32 atoms, with the crystal pulled and pushed by up to 0.8%.", "The modes and the stiffness are kept as at 0 K, so above 300 K a real crystal's coefficient usually rises further than these do.", "The full quasi-harmonic approximation, which lets the crystal soften as it swells and here, as a simplification, takes each frequency as a straight line in the strain, tends to overshoot in insulators.", "The listed modes are at the volume of 0 K, and their Grüneisen parameters are for pressure from all sides. A single mode's is less sure than a group's, above all at a low frequency.", "Left out are defects, melting and other changes of phase, and any anharmonicity beyond the modes' shift with strain.", "A mean coefficient is over the directions, and at one temperature unless a range is named. The bulk moduli are Reuss's bound. Those at 0 and 300 K are the static lattice's at those temperatures' volumes, so they have only the softening that comes from swelling. The modes are grouped by frequency, and their Grüneisen parameters are weighted by heat capacity. Those, the thermal pressures and any compliances are at the volume of 0 K with zero-point motion, and the mean coefficient is the thermal pressure over three times the modulus there.", "Wavevectors q are in the reciprocal axes of the conventional cell."], "values": {"mean_linear_expansion_at_300_K_1e-6_per_K": 5.9, "expansion_by_axis_at_300_K_1e-6_per_K": {"a": 8.4, "b": 8.4, "c": 0.7}, "thermal_pressure_by_axis_at_300_K_MPa_per_K": {"a": 1.3, "b": 1.3, "c": 0.97}, "compliances_at_0_K_per_TPa": {"S11 + S12": 11.6, "S13": -7.13, "S33": 20.2}, "mean_linear_expansion_by_temperature_1e-6_per_K": {"100 K": 2.4, "200 K": 4.9, "300 K": 5.9, "400 K": 6.2, "500 K": 6.4, "700 K": 6.6, "1000 K": 6.7, "1300 K": 6.8}, "mean_linear_expansion_from_300_to_1000_K_1e-6_per_K": 6.5, "fully_quasi_harmonic_expansion_at_300_K_1e-6_per_K": 6.0, "mean_gruneisen_parameter_at_300_K": 0.75, "mean_frequency_by_third_of_the_modes_cm-1": {"lowest": 70, "middle": 176, "highest": 338}, "gruneisen_parameter_by_third_of_the_modes": {"lowest": -0.2, "middle": 1.2, "highest": 1.3}, "part_of_mean_expansion_by_third_of_the_modes_1e-6_per_K": {"lowest": -0.5, "middle": 3.3, "highest": 3.1}, "thermal_pressure_at_300_K_MPa_per_K": 1.2, "zero_point_swelling_percent_of_volume": 0.41, "volume_at_300_K_Å3_per_atom": 24.11, "density_at_300_K_g_per_cm3": 5.0, "static_bulk_modulus_GPa": 68, "bulk_modulus_at_0_K_GPa": 67, "bulk_modulus_at_300_K_GPa": 66, "heat_capacity_at_constant_pressure_at_300_K_J_per_K_mol_atoms": 22.8, "specific_heat_at_300_K_J_per_g_K": 0.314, "calculated_wavevectors": [{"at": "q = (1/4, 1/4, 1/2)", "percent_of_zone": 50.0, "modes_as_cm-1_and_gruneisen_parameter": [[40, -0.9], [45, -0.3], [52, -1.1], [58, -0.4], [73, -0.2], [77, 0.3], [102, 0.5], [112, 0.2], [129, 1.0], [158, 1.3], [168, 1.1], [175, 1.3], [187, 1.48], [192, 1.3], [198, 1.24], [200, 1.13], [212, 1.29], [224, 1.35], [365, 1.49], [366, 1.45], [374, 1.38], [376, 1.41], [390, 1.2], [399, 1.16]]}, {"at": "q = (1/4, 1/4, 0)", "percent_of_zone": 25.0, "modes_as_cm-1_and_gruneisen_parameter": [[41, -0.1], [47, 0.1], [51, -1.3], [57, -0.7], [77, 0.5], [80, 0.5], [96, 0.4], [108, 0.8], [119, 0.4], [154, 1.1], [174, 1.01], [181, 1.38], [187, 1.5], [191, 1.18], [201, 1.15], [206, 1.32], [212, 1.11], [220, 1.4], [362, 1.5], [366, 1.41], [372, 1.37], [375, 1.44], [387, 1.22], [393, 1.22]]}, {"at": "q = (1/4, 1/4, 1)", "percent_of_zone": 25.0, "modes_as_cm-1_and_gruneisen_parameter": [[49, -0.7], [49, -0.7], [59, 0.0], [59, 0.0], [72, -0.1], [72, -0.1], [104, 0.0], [104, 0.0], [155, 1.2], [155, 1.2], [163, 1.2], [163, 1.2], [188, 1.46], [188, 1.46], [196, 1.2], [196, 1.2], [220, 1.33], [220, 1.33], [368, 1.51], [368, 1.51], [375, 1.35], [375, 1.35], [396, 1.17], [396, 1.17]]}]}, "measured": ["Measured: density 5.12 g/cm³ (chalcopyrite, X-ray density, X-ray diffraction).", "Measured: density 5.12 g/cm³ (chalcopyrite, 298 K, X-ray)."], "structure": {"cell": {"a": 5.918, "c": 10.937}, "sites": [["Cd", "4a", 0, 0, 0], ["Si", "4b", 0, 0, 0.5], ["As", "8d", 0.2905, 0.25, 0.125]], "relaxed_in": "r²SCAN", "starting_structure": "a calculated one from the Materials Project"}, "ground_state": {"method": "r²SCAN", "program": "dft", "energy_above_hull_meV_per_atom": 0, "magnetic_order": "none"}, "notes_on_the_results": {"notes": ["As a check, a set that samples the zone more coarsely (3 special wavevectors, in supercells of up to 16 atoms) gives a mean coefficient of 5.7 × 10⁻⁶/K and a mean Grüneisen parameter of 0.74. Along an axis the two sets' coefficients differ by up to 0.2 × 10⁻⁶/K. Both sets were chosen by the learned potentials PET-OMAD and PET-MAD, which give 7.4 and 5.4 × 10⁻⁶/K for the mean coefficient, on structures that the potentials relaxed and DFT didn't.", "In the coarser set of wavevectors, the Grüneisen parameters of the groups of modes differ by up to 0.07, and their mean frequencies by up to 2%.", "Modes with a negative Grüneisen parameter cancel 13% of what the rest adds to the mean coefficient. In the coarser set that share is 15%.", "In DFT the crystal has no imaginary mode at the wavevectors that were calculated for these numbers, near the volume that zero-point motion gives it. It is stable throughout the zone in the learned potentials PET-OMAD, PET-MAD and PET-OMat, on structures that the potentials relaxed and DFT didn't.", "A separate calculation of its harmonic spectrum, by frozen waves, found no imaginary mode at its own wavevectors.", "The remaining notes are on the crystal's structure and ground state.", "At its size, the gap in r²SCAN is typically 20 to 40% too narrow, by our tests, and can be under half the real one."]}, "run_times": {"this_property": ["The learned potential PET-OMAD, relaxation, and quasi-harmonic phonons in supercells (8-atom unit cell): 1.8 min on 4 vCPUs (AMD EPYC).", "The learned potential PET-MAD, relaxation, and quasi-harmonic phonons in supercells (8-atom unit cell): 2.6 min on 4 vCPUs (AMD EPYC).", "The learned potential PET-OMat, relaxation, and quasi-harmonic phonons in supercells (8-atom unit cell): 1.9 min on 4 vCPUs (AMD EPYC).", "r²SCAN single point, 12 runs (8 atoms, 147 k-points): 12 to 23 s each on 4 vCPUs, summing to 3.1 min.", "r²SCAN single point, 188 runs: from 9 s (16 atoms, 60 k-points) to 96 s (32 atoms, 36 k-points, 529 eV cutoff) on 16 vCPUs (AMD EPYC), summing to 1.8 h.", "Together these used 30 vCPU-hours."]}}